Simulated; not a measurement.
{"formula": "Zn8TeSe7", "space_group": "F-43m", "property": "point defect", "of": {"defect": "Li on Zn's site", "site": ["Zn", "16e", 0.6247, 0.6247, 0.6247]}, "method": {"name": "DD-RSH-CAM supercell at one k-point, with the atoms relaxed from where r²SCAN left them after a search in PBEsol, and corrected for its size, with r²SCAN's changes of energy in a larger supercell of 128 atoms", "program": "VASP 6.6.1, with our DFT code for the band gap and the permittivities, and pydefect 0.10.1 for the correction", "known_error": "Four deep acceptors' levels were 0.4 to 1.2 eV deeper than measured; those tests had no larger supercell and no relaxation in the hybrid."}, "notes": ["An element's sites are numbered in the order in which the structure lists them.", "The remaining notes are on the crystal's structure and ground state.", "The gap in r²SCAN is typically 20 to 30% too narrow, by our tests.", "With spin–orbit coupling a gap in r²SCAN is usually too narrow, so it needn't be nearer the real one than the gap without."], "caution": "Some of these results are doubtful; see the notes after them.", "values": {"stable_charges": null, "transition_levels": null}, "structure": {"cell": {"a": 11.449}, "sites": [["Zn", "16e", 0.1299, 0.1299, 0.1299], ["Zn", "16e", 0.6247, 0.6247, 0.6247], ["Te", "4a", 0, 0, 0], ["Se", "4b", 0.5, 0.5, 0.5], ["Se", "24g", 0.5005, 0.25, 0.25]], "relaxed_in": "r²SCAN", "starting_structure": "an ordered model of a disordered alloy, made by putting other elements into a structure from the Materials Project or the Crystallography Open Database and relaxing it with the learned potential PET-OMat"}, "ground_state": {"method": "r²SCAN", "program": "our DFT code", "energy_above_hull_meV_per_atom": 13, "magnetic_order": "none"}, "notes_on_the_results": {"notes": ["Charges from +1 to −1 were calculated, in a supercell of 64 atoms whose images lie 11.4 Å apart. There, at one mean-value k-point, away from Γ, VASP relaxed 19 defect structures with PBEsol, and then, with r²SCAN, the best at each charge that the defect held. A relaxation stops, often at its first step in the second functional, once it is predicted to gain under 4 meV more in the first or 8 meV in the second, and that gain is counted. One that runs out of steps may have up to 50 meV left. The size correction (after Kumagai and Oba) uses a static permittivity of 9.7. Each of two sites of Zn had its own search through the charges. The numbers here are for the site Zn2, on which the defect costs least in r²SCAN, to within 0.05 eV, at a charge of −1.", "VASP then relaxed the perfect cell and three of the defect's structures in DD-RSH-CAM, on the same lattice. The perfect cell's atoms moved by up to 0.05 Å, which gained 0.17 eV, and the defect's structures were given the same moves beforehand. The valence-band top is the perfect cell's highest level, moved by r²SCAN's step from its k-point to the true top. The gap of 2.52 eV is DD-RSH-CAM's by our DFT code on r²SCAN's structure, less the 0.18 eV by which relaxing narrowed it at the cell's k-point. These values leave out spin–orbit coupling, which narrows the ground state's gap by 0.16 eV. DD-RSH-CAM's share of exact exchange falls from 100% at short range to 15% at long range, which is the inverse of the crystal's electronic permittivity, and is half way between at 0.4 Å.", "With r²SCAN, VASP also relaxed the states that are stable or nearly so in a larger supercell, of 128 atoms whose images lie 16.2 Å apart, and corrected them likewise. That changed their energies by 0.00 eV at −1. DD-RSH-CAM wasn't run in that cell, and its energies at those charges are given the same changes.", "Its levels in DD-RSH-CAM aren't settled, since the perfect crystal itself gains 0.50 eV in that hybrid, on r²SCAN's lattice, by the distortion that the defect sets off.", "Counting from the valence-band top, the study from r²SCAN's energies, in HSE06's gap of 2.1 eV, has (0/−1) shallow, about 0.1 eV from the valence-band top by a hydrogen-like model.", "These further numbers aren't settled. A state at a charge of 0 isn't counted, since some of the charge is in a band. If it is counted, then by DD-RSH-CAM's own states, at +1, 0 and −1, (0/−1) lies 0.22 eV above the valence-band top. The energy of so spread a hole depends on the cell. At its one k-point, the perfect crystal's highest filled level lies 0.13 eV below the valence-band top, and the hole gains up to 0.24 eV by exchange with itself."]}, "run_times": {"this_property": ["Our DFT code, r²SCAN DFPT permittivity and Born charges with their ground state (16 atoms, 4×4×4 k-mesh, 4×4×4 k-mesh for the density and further k-points of its own for the field's response): 33 s on 16 vCPUs (AMD EPYC).", "Our DFT code, RPA@r²SCAN dielectric matrix at one q-point with its ground state (16 atoms, 1 k-point, 1,565 empty bands, 150 eV screening cutoff): 30 s on 16 vCPUs (AMD EPYC).", "Our DFT code, DD-RSH-CAM single point (16 atoms, 3×3×3 k-mesh): 50 s on 16 vCPUs (AMD EPYC).", "Our DFT code, DD-RSH-CAM's screened stand-in single point with band energies (16 atoms, 3×3×3 k-mesh, bands at 1 k-point): 68 s on 16 vCPUs (AMD EPYC).", "Our DFT code, r²SCAN single point (16 atoms, 3×3×3 k-mesh): 9 s on 4 vCPUs (Intel Xeon 6975P-C).", "Our DFT code, HSE06 single point with band energies (16 atoms, 3×3×3 k-mesh, bands at 1 k-point): 46 s on 16 vCPUs (AMD EPYC).", "Our DFT code, r²SCAN single point with band energies (16 atoms, 4×4×4 k-mesh, bands at 4 k-points): 11 s on 4 vCPUs (AMD EPYC).", "Our DFT code, r²SCAN DFPT Γ-point phonons, permittivity and Born charges with their ground state (16 atoms, 4×4×4 k-mesh, 4×4×4 k-mesh for the density and further k-points of its own for the field's response): 81 s on 16 vCPUs (AMD EPYC).", "pydefect, finite-size charge corrections, 20 runs: 2 to 3 s each on 4 vCPUs (AMD EPYC), summing to 41 s.", "Its runs, timed or not, include those on the perfect crystal, and the semilocal search for the defect's structures."]}}